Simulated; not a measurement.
{"formula": "CaMg(AsO4)F", "space_group": "C2/c", "property": "effective masses", "method": {"name": "r²SCAN without spin–orbit coupling or phonons, as the bare bands' conductivity masses, averaged over each edge's carriers at 300 K", "program": "The DFT code and BoltzTraP2 26.3.1", "known_error": "We have no test on bands as narrow as its holes', whose masses depend strongly on the functional, and whose real carriers often hop as small polarons, while in our tests the electrons' masses of 12 semiconductors were 8% off HSE06's."}, "notes": ["A carrier's mass is the harmonic mean over directions.", "The distance to the next band is the least at one k-point, among the states within 0.1 eV of the edge.", "The remaining notes are on the crystal's structure and ground state.", "The gap in r²SCAN is typically 20 to 30% too narrow, by our tests."], "structure": {"cell": {"a": 6.698, "b": 8.944, "c": 7.066, "beta": 113.42}, "sites": [["Ca", "4e", 0, 0.3322, 0.25], ["Mg", "4a", 0, 0, 0], ["As", "4e", 0, 0.6787, 0.25], ["O", "8f", 0.1133, 0.2152, 0.6203], ["O", "8f", 0.179, 0.438, 0.9231], ["F", "4e", 0, 0.0818, 0.25]], "relaxed_in": "r²SCAN", "starting_structure": "a calculated one from the Materials Project"}, "values": {"electron_mass_mₑ": 0.5, "electron_masses_by_direction_mₑ": {"at 30° from c": 0.47, "along b": 0.5, "at 30° from the normal to the bc plane": 0.55}, "electron_density_of_states_mass_mₑ": 0.5, "effective_density_of_conduction_states_at_300_K_per_cm3": 8.8e+18, "conduction_bottom_at": "Γ", "distance_to_the_next_conduction_band_eV": 1.47, "hole_mass_mₑ": 6.2, "hole_masses_by_direction_mₑ": {"at 10° from the normal to the bc plane": 4.2, "along b": 7.1, "at 10° from c": 9.1}, "hole_density_of_states_mass_mₑ": 6.1, "effective_density_of_valence_states_at_300_K_per_cm3": 3.8e+20, "valence_top_at": "Γ", "distance_to_the_next_valence_band_eV": 0.01}, "ground_state": {"method": "r²SCAN", "program": "dft", "energy_above_hull_meV_per_atom": 0, "magnetic_order": "none"}, "notes_on_the_results": {"notes": ["The remaining notes are on the crystal's structure and ground state.", "The crystal's relaxation began in space group Cc with 16 atoms in the primitive cell, and ended within 0.03 Å of the higher symmetry of space group C2/c."]}, "run_times": {"this_property": ["r²SCAN single point with band energies, 5 runs (16 atoms, 48 k-points): from 8 s (bands at 86 k-points) to 17 s (bands at 320 k-points) on 16 vCPUs, summing to 56 s.", "BoltzTraP2, band interpolation and Boltzmann transport (16 atoms, 6 bands, 498 irreducible k-points): 11 s on 4 vCPUs (AMD EPYC).", "Together these used 16 vCPU-minutes."]}}